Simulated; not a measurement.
{"formula": "KYbW2O8", "space_group": "P-1", "property": "relaxed structure and ground state", "method": {"name": "PBE", "program": "dft", "in_general": "The crystal is relaxed with density functional theory in a plane-wave PAW code, using PBE, a GGA functional, with spin. DFT starts from a learned potential's guess (PET-MAD or PET-OMat) where that lies near the starting structure, and from the starting structure too where the guess goes far. A few collinear magnetic orders are tried wherever a moment survives, and the relaxation keeps the starting symmetry unless such an order lowers it. All this is at 0 K, for perfectly ordered crystals, without zero-point energy, spin–orbit coupling, a Hubbard U or long-range dispersion forces.", "caveats": ["The ground state's runs didn't search the filling of the open d or f shell, so a state of lower energy, perhaps with a gap, may have been missed."]}, "notes": ["The crystal began in space group C2/c with 24 atoms in the primitive cell, and lost some of that symmetry.", "Yb's 4f electrons are in the valence. Functionals often place such levels poorly, and we haven't tested PBE on them."], "caution": "Some of these results are doubtful; see the notes after them.", "structure": {"cell": {"a": 7.405, "b": 7.595, "c": 7.727, "alpha": 61.36, "beta": 87.5, "gamma": 61.66}, "sites": [["K", "2i", 0.2072, 0.2467, 0.299], ["Yb", "2i", 0.2506, 0.7346, 0.2958], ["W", "2i", 0.2949, 0.2317, 0.8106], ["W", "2i", 0.3001, 0.7345, 0.8077], ["O", "2i", 0.032, 0.3118, 0.7212], ["O", "2i", 0.0412, 0.8927, 0.8419], ["O", "2i", 0.2296, 0.4435, 0.8827], ["O", "2i", 0.2382, 0.7944, 0.5545], ["O", "2i", 0.3686, 0.9678, 0.0848], ["O", "2i", 0.3787, 0.3712, 0.5776], ["O", "2i", 0.3802, 0.9444, 0.7429], ["O", "2i", 0.4007, 0.5448, 0.1202]], "relaxed_in": "PBE", "starting_structure": "a calculated one from the Materials Project", "before_relaxation": {"space_group": "C2/c", "cell": {"a": 11.215, "b": 10.847, "c": 7.488, "beta": 131.01}, "sites": [["K", "4e", 0, 0.2136, 0.25], ["Yb", "4e", 0, 0.7749, 0.25], ["W", "8f", 0.1947, 0.4967, 0.7015], ["O", "8f", 0.01, 0.3902, 0.961], ["O", "8f", 0.1493, 0.1068, 0.7021], ["O", "8f", 0.1848, 0.4412, 0.4371], ["O", "8f", 0.1944, 0.1422, 0.1247]]}}, "values": {"volume_Å3_per_atom": 13.58, "density_g_per_cm3": 7.21, "formation_energy_eV_per_atom": -2.406, "band_gap_eV": 0.0, "magnetic_order": "ferromagnetic", "net_spin_moment_μB_per_formula_unit": 1.0, "largest_atomic_spin_moment_μB": 0.83}, "notes_on_the_results": {"notes": ["Relaxed KYbW₂O₈: space group P-1, 24 atoms in the primitive cell, 13.58 Å³ per atom, 7.21 g/cm³", "Neighbours: K has 10 O at 2.77 to 3.24 Å [2 more O at 3.55 to 3.63 Å]. Yb has 7 O at 2.24 to 2.55 Å [1 more O at 3.29 Å]. W1 has 6 O at 1.80 to 2.28 Å [WO₆ octahedron, uneven bonds, angles 72 to 105°]. W2 has 6 O (3 at 1.80 to 1.81 and 3 at 2.06 to 2.31 Å) [WO₆ octahedron, uneven bonds, angles 74 to 102°]. O1, O2 and O4 have 1 W at 1.80 to 1.81 Å, 1 Yb at 2.24 to 2.31 Å and 1 K at 2.88 to 2.97 Å. O3 and O7 have 2 W (1 at 1.80 and 1 at 2.28 to 2.31 Å) (135 to 137° apart) and 2 K at 2.77 to 2.95 Å. O5 and O8 have 2 W at 1.95 to 2.14 Å, 1 Yb at 2.27 to 2.32 Å and 1 K at 3.00 to 3.07 Å. O6 has 1 W at 1.86 Å, 2 Yb at 2.28 and 2.55 Å and 1 K at 3.24 Å. The shortest W–W distance is 3.30 Å, Yb–W 3.53 Å, K–W 3.65 Å, Yb–Yb 3.75 Å and K–Yb 3.76 Å.", "DFT ends in this structure both from the starting structure and from a learned potential's guess.", "Formation energy: −2.406 eV per atom, from bcc K (space group Im-3m), fcc Yb (space group Fm-3m), bcc W (space group Im-3m) and O₂ molecules.", "Magnetism: undecided, since the lowest states are too close to rank with confidence. One has opposed spins and no net moment, and the results here are for another, which is ferromagnetic, with a net moment of 1.00 μB per formula unit (μ₀M = 0.071 T). The moments within atomic spheres, whose radii are about 0.4 of each atom's shortest bond and so grow with it, are Yb 0.83, O8 0.03, O6 0.04 μB.", "This is the lowest state found from 12 collinear starts. On the structure to which parallel spins first relaxed, rougher runs with fewer k-points give the states these energies in meV per Yb, by the share of Yb–Yb pairs that are opposed: parallel, 0; none at 4.13 Å and half at 6.05 Å, +1.9; half at 4.13 Å and all at 6.05 Å, +4.4; all at 4.13 Å and all at 6.05 Å, +4.9. With each relaxed and with the full k-points, the best other state lies 0.4 meV per Yb higher. The list leaves out further states, from +5.4 up.", "Parallel spins gain 38 meV per Yb by a distortion that changes the crystal's symmetry, to which an opposed order led, and the comparison allows for that. Much of that gain may come from another filling of the f orbitals, and not from the atoms' moves.", "Band gap (PBE): none, or under 0.05 eV. Its Fermi level lies about 0.2 eV below a gap of about 3.0 eV, with 2 holes between them for every 24 atoms. The density of states at the Fermi level, averaged over about 0.1 eV, is 0.46 per eV per atom. Its spin polarisation is 100%, in favour of the minority spin. It is a half-metal: the majority spin has a gap of 3.54 eV, with the Fermi level 0.30 eV above the gap's lower edge."]}, "run_times": {"this_calculation": ["The learned potential PET-MAD, first guess at the structure, which DFT may not use (24 atoms): 14 s on 4 vCPUs (AMD EPYC).", "PBE single point, 3 runs (24 atoms): from 10 s (60 k-points, light settings) to 4.8 min (3×3×3 k-mesh, spin-polarised) on 4 vCPUs (AMD EPYC), summing to 6.3 min.", "PBE single point, 21 runs (spin-polarised): from 24 s (24 atoms, 60 k-points, light settings) to 12 min (48 atoms, 75 k-points) on 16 vCPUs, summing to 55 min.", "PBE relaxation, 2 runs (24 atoms, spin-polarised): 4.2 min (48 k-points, 14 steps) and 14 min (5×5×5 k-mesh, 12 steps) on 16 vCPUs (Intel Xeon).", "PBE relaxation (48 atoms, 75 k-points, spin-polarised, 14 steps): 36 min on 32 vCPUs (AMD EPYC).", "PBE relaxation, with its SCF unconverged (48 atoms, 75 k-points, spin-polarised): 4.7 min on 16 vCPUs (AMD EPYC).", "PBE single point with band energies, 2 runs (24 atoms, 294 k-points, spin-polarised): 2.1 min (bands at 69 k-points) and 3.6 min (bands at 376 k-points) on 16 vCPUs (AMD EPYC).", "Together these used 42 vCPU-hours."]}}